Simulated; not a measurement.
{"formula": "RbKAs3", "space_group": "Fmmm", "property": "relaxed structure and formation energy", "method": {"name": "r²SCAN+rVV10", "program": "dft"}, "notes": ["A learned potential took the relaxation's first steps, and DFT finished it. No distortion of lower symmetry was looked for, except any that an order of spins or orbitals brings, so the crystal may be unstable against one.", "The hull is built from a list of measured and predicted phases of these elements, in the same method. Most of those were relaxed by a learned potential and then loosely by DFT, which in a few left the potential's cell as it was.", "A label such as As1 counts that element's sites, in the structure's order.", "The formation energy is relative to bcc Rb, bcc K and grey As.", "Our list of phases has no other structure of this formula, so none was compared."], "caution": "Some of these results are doubtful; see the notes after them.", "structure": {"cell": {"a": 8.598, "b": 9.904, "c": 15.376}, "sites": [["Rb", "8f", 0.25, 0.25, 0.25], ["K", "8h", 0, 0.247, 0], ["As", "8i", 0, 0, 0.3457], ["As", "16n", 0.2421, 0, 0.4224]], "relaxed_in": "r²SCAN+rVV10", "before_relaxation": {"source": "a calculated one, made by putting other elements into a structure from the Materials Project or the Crystallography Open Database and relaxing it with the learned potential PET-OMat", "space_group": "Fmmm", "cell": {"a": 9.126, "b": 9.754, "c": 15.996}, "sites": [["Rb", "8f", 0.25, 0.25, 0.25], ["K", "8h", 0, 0.241, 0], ["As", "8i", 0, 0, 0.3492], ["As", "16n", 0.231, 0, 0.4245]]}}, "values": {"formation_energy_eV_per_atom": -0.534, "energy_above_hull_meV_per_atom": 1, "cohesive_energy_eV_per_atom": 2.72, "band_gap_eV": 0.55, "gap_is_direct": false, "least_direct_gap_eV": 0.67, "density_g_per_cm3": 3.54, "volume_Å3_per_atom": 32.73, "magnetic_order": "none", "dimensions_of_bonding": 3, "is_polar": false, "nearest_neighbours_Å": {"As–As": 2.39, "K–As": 3.45, "Rb–As": 3.59}, "neighbours": {"Rb": "8 As (4 at 3.59 and 4 at 3.63 Å)", "K": "10 As (2 at 3.45, 4 at 3.47 and 4 at 3.51 Å)", "As1": "2 As at 2.39 Å (121° apart), 2 K at 3.45 Å and 4 Rb at 3.59 Å", "As2": "2 As at 2.39 Å (120° apart), 4 K (2 at 3.47 and 2 at 3.51 Å) and 2 Rb at 3.63 Å"}, "lowest_mixture_of_other_formulas": [{"formula": "K2As3", "space_group": "Fmmm", "share_of_atoms": 0.5, "formation_energy_eV_per_atom": -0.531, "structure_is_by_analogy": true}, {"formula": "Rb2As3", "space_group": "Fmmm", "share_of_atoms": 0.5, "formation_energy_eV_per_atom": -0.538, "structure_is_from": "the Materials Project"}], "energy_above_that_mixture_meV_per_atom": 1}, "notes_on_the_results": {"notes": ["With a gap as narrow as this crystal's, r²SCAN+rVV10 can put the wrong valley lowest, as it does in Ge.", "The relaxed crystal is itself among the listed phases, one from OQMD.", "No moments survive from a start with parallel spins.", "The band gap is indirect, from the zone-boundary point k = (0, 1, 0) to a point near k = (0, 0, 0.5). The least direct gap lies at the zone-boundary point k = (0, 1, 0). Here k is in the reciprocal axes of the conventional cell.", "At its size, the gap in r²SCAN+rVV10 is typically 20 to 40% too narrow, by our tests, and can be under half the real one."], "on_the_method": {"known_error": "On compounds with a large volume per atom in our tests, it missed measured formation enthalpies by 0.06 eV per atom and volumes by 1.7% on average. Its competing phases and elements may have used any of our builds. Put on one zero, their energies agreed within 0.13 meV per atom in nine of ten, but about one magnetic run in fifty ended in another state."}}, "run_times": {"relaxation_and_ground_state": ["The learned potential PET-MAD, first guess at the structure, which DFT may not use (10 atoms): 9 s on 4 vCPUs (Intel Xeon).", "r²SCAN+rVV10 single point, 2 runs (10 atoms): 10 s (32 k-points, spin-polarised) and 16 s (128 k-points) on 4 vCPUs (AMD EPYC).", "r²SCAN+rVV10 relaxation (10 atoms, 75 k-points, 6 steps): 8 s on 16 vCPUs (AMD EPYC).", "r²SCAN+rVV10 single point with band energies (10 atoms, 75 k-points, bands at 72 k-points): 9 s on 16 vCPUs (AMD EPYC).", "r²SCAN+rVV10 single point with band energies (10 atoms, 75 k-points, bands at 27 k-points): 12 s on 4 vCPUs (AMD EPYC).", "Together these used 7.7 vCPU-minutes."]}}